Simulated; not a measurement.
{"series": "on β-Si₃N₄(0001) with 6.0 NH₂ and 6.0 NH per nm²: a precursor of Si binds at N–H and loses NEt₂ as HNEt₂", "what_changes": "the rest of the precursor", "about": "These values are gathered from the members' own records, and the series may have further members that aren't given here. A pair of members is compared in the methods that have both. The methods disagree on it if two put it in opposite orders, each by more than any stated margin, and it's otherwise too close to tell if one is within that margin. Signs are counted likewise. A percentage is null where the mean size is within the margin. Agreement between methods doesn't show that they're right.", "quantities": [{"quantity": "the barrier from the lowest earlier minimum on the surface to the saddle, in eV", "methods_and_checks": ["Plane-wave PAW DFT on slabs in the DFT code, with no zero-point terms. A learned potential proposed the structures, r²SCAN+rVV10 converged them, and any other method is a single point on those. This sort of step missed our check against measurements. Against 4 measured apparent activation energies, of silanes with silica's OH and of water with Al–CH₃, with zero-point terms added, r²SCAN+rVV10 was off by 0.27 eV on average (31% of their mean size), and too low in 2. On the same structures the error was 0.26 eV (30%) in HSE06-D3(BJ), 0.28 eV (33%) in rev-vdW-DF2, 0.48 eV (56%) in RPBE. Of 5 differences over 0.3 eV between those cases, r²SCAN+rVV10 had the right sign in 3, and was off by 0.45 eV (55%) on average. One reference was measured in supercritical CO₂, and one is our slope through two measured rates. No barrier of a metal precursor, or on a nitride, was checked. As a rough test of energies, one molecule's ligand exchanges in r²SCAN+rVV10 released this share of a whole cycle's measured heat, which includes the film's condensation: 72% for Al₂O₃. RPBE has no dispersion term, so can put a state that dispersion binds, as it does a large adsorbed molecule, far too high. The methods' agreement is therefore also counted without it. A value “on a cluster” is a hybrid's on the slab, corrected to the named method on a cluster that is cut from it, and so isn't independent of that hybrid's."], "members": [{"member": "SiH₂(NEt₂)₂", "r²SCAN+rVV10": 1.25, "CCSD(T) on a cluster": 1.4, "HSE06-D3(BJ)": 1.22, "rev-vdW-DF2": 1.21, "RPBE": 1.68, "ωB97M-V": 1.45}, {"member": "SiMe₃(NEt₂)", "note": "Its own record lists a doubt.", "r²SCAN+rVV10": 1.8, "CCSD(T) on a cluster": 1.85, "HSE06-D3(BJ)": 1.8, "rev-vdW-DF2": 1.77, "RPBE": 2.42, "ωB97M-V": 1.85}], "agreement": {"margin": 0.03, "all methods but CCSD(T) on a cluster and RPBE": {"on_each_member's_sign": {"agree": 2, "disagree": 0}, "on_each_pair's_order": {"agree": 1, "disagree": 0}}, "all methods": {"on_each_member's_sign": {"agree": 2, "disagree": 0}, "on_each_pair's_order": {"agree": 1, "disagree": 0}}, "HSE06-D3(BJ) against r²SCAN+rVV10": {"on_each_member's_sign": {"agree": 2, "disagree": 0}, "on_each_pair's_order": {"agree": 1, "disagree": 0}, "mean_difference": -0.015, "mean_absolute_difference_as_percent_of_the_mean_size": 1.0, "mean_absolute_difference_in_changes_between_members_as_percent_of_their_mean_size": 5.5}, "rev-vdW-DF2 against r²SCAN+rVV10": {"on_each_member's_sign": {"agree": 2, "disagree": 0}, "on_each_pair's_order": {"agree": 1, "disagree": 0}, "mean_difference": -0.035, "mean_absolute_difference_as_percent_of_the_mean_size": 2.3, "mean_absolute_difference_in_changes_between_members_as_percent_of_their_mean_size": 1.8}, "ωB97M-V against r²SCAN+rVV10": {"on_each_member's_sign": {"agree": 2, "disagree": 0}, "on_each_pair's_order": {"agree": 1, "disagree": 0}, "mean_difference": 0.125, "mean_absolute_difference_as_percent_of_the_mean_size": 8.2, "mean_absolute_difference_in_changes_between_members_as_percent_of_their_mean_size": 27.3}, "CCSD(T) on a cluster against r²SCAN+rVV10": {"on_each_member's_sign": {"agree": 2, "disagree": 0}, "on_each_pair's_order": {"agree": 1, "disagree": 0}, "mean_difference": 0.1, "mean_absolute_difference_as_percent_of_the_mean_size": 6.6, "mean_absolute_difference_in_changes_between_members_as_percent_of_their_mean_size": 18.2}, "RPBE against r²SCAN+rVV10": {"on_each_member's_sign": {"agree": 2, "disagree": 0}, "on_each_pair's_order": {"agree": 1, "disagree": 0}, "mean_difference": 0.525, "mean_absolute_difference_as_percent_of_the_mean_size": 34.4, "mean_absolute_difference_in_changes_between_members_as_percent_of_their_mean_size": 34.5}}}, {"quantity": "the largest rise on the whole way from the reactants to the products, any desorption included, in eV", "methods_and_checks": ["Plane-wave PAW DFT on slabs in the DFT code, with no zero-point terms. A learned potential proposed the structures, r²SCAN+rVV10 converged them, and any other method is a single point on those. This sort of step missed our check against measurements. Against 4 measured apparent activation energies, of silanes with silica's OH and of water with Al–CH₃, with zero-point terms added, r²SCAN+rVV10 was off by 0.27 eV on average (31% of their mean size), and too low in 2. On the same structures the error was 0.26 eV (30%) in HSE06-D3(BJ), 0.28 eV (33%) in rev-vdW-DF2, 0.48 eV (56%) in RPBE. Of 5 differences over 0.3 eV between those cases, r²SCAN+rVV10 had the right sign in 3, and was off by 0.45 eV (55%) on average. One reference was measured in supercritical CO₂, and one is our slope through two measured rates. No barrier of a metal precursor, or on a nitride, was checked. As a rough test of energies, one molecule's ligand exchanges in r²SCAN+rVV10 released this share of a whole cycle's measured heat, which includes the film's condensation: 72% for Al₂O₃. RPBE has no dispersion term, so can put a state that dispersion binds, as it does a large adsorbed molecule, far too high. The methods' agreement is therefore also counted without it. A value “on a cluster” is a hybrid's on the slab, corrected to the named method on a cluster that is cut from it, and so isn't independent of that hybrid's."], "members": [{"member": "SiH₂(NEt₂)₂", "r²SCAN+rVV10": 1.25, "CCSD(T) on a cluster": 1.4, "HSE06-D3(BJ)": 1.22, "rev-vdW-DF2": 1.21, "RPBE": 2.04, "ωB97M-V": 1.45}, {"member": "SiMe₃(NEt₂)", "note": "Its own record lists a doubt.", "r²SCAN+rVV10": 1.8, "CCSD(T) on a cluster": 1.85, "HSE06-D3(BJ)": 1.8, "rev-vdW-DF2": 1.77, "RPBE": 2.86, "ωB97M-V": 1.85}], "agreement": {"margin": 0.03, "all methods but CCSD(T) on a cluster and RPBE": {"on_each_member's_sign": {"agree": 2, "disagree": 0}, "on_each_pair's_order": {"agree": 1, "disagree": 0}}, "all methods": {"on_each_member's_sign": {"agree": 2, "disagree": 0}, "on_each_pair's_order": {"agree": 1, "disagree": 0}}, "HSE06-D3(BJ) against r²SCAN+rVV10": {"on_each_member's_sign": {"agree": 2, "disagree": 0}, "on_each_pair's_order": {"agree": 1, "disagree": 0}, "mean_difference": -0.015, "mean_absolute_difference_as_percent_of_the_mean_size": 1.0, "mean_absolute_difference_in_changes_between_members_as_percent_of_their_mean_size": 5.5}, "rev-vdW-DF2 against r²SCAN+rVV10": {"on_each_member's_sign": {"agree": 2, "disagree": 0}, "on_each_pair's_order": {"agree": 1, "disagree": 0}, "mean_difference": -0.035, "mean_absolute_difference_as_percent_of_the_mean_size": 2.3, "mean_absolute_difference_in_changes_between_members_as_percent_of_their_mean_size": 1.8}, "ωB97M-V against r²SCAN+rVV10": {"on_each_member's_sign": {"agree": 2, "disagree": 0}, "on_each_pair's_order": {"agree": 1, "disagree": 0}, "mean_difference": 0.125, "mean_absolute_difference_as_percent_of_the_mean_size": 8.2, "mean_absolute_difference_in_changes_between_members_as_percent_of_their_mean_size": 27.3}, "CCSD(T) on a cluster against r²SCAN+rVV10": {"on_each_member's_sign": {"agree": 2, "disagree": 0}, "on_each_pair's_order": {"agree": 1, "disagree": 0}, "mean_difference": 0.1, "mean_absolute_difference_as_percent_of_the_mean_size": 6.6, "mean_absolute_difference_in_changes_between_members_as_percent_of_their_mean_size": 18.2}, "RPBE against r²SCAN+rVV10": {"on_each_member's_sign": {"agree": 2, "disagree": 0}, "on_each_pair's_order": {"agree": 1, "disagree": 0}, "mean_difference": 0.925, "mean_absolute_difference_as_percent_of_the_mean_size": 60.7, "mean_absolute_difference_in_changes_between_members_as_percent_of_their_mean_size": 49.1}}}, {"quantity": "the saddle's energy from the gas, in eV", "methods_and_checks": ["Plane-wave PAW DFT on slabs in the DFT code, with no zero-point terms. A learned potential proposed the structures, r²SCAN+rVV10 converged them, and any other method is a single point on those. This sort of step missed our check against measurements. Against 4 measured apparent activation energies, of silanes with silica's OH and of water with Al–CH₃, with zero-point terms added, r²SCAN+rVV10 was off by 0.27 eV on average (31% of their mean size), and too low in 2. On the same structures the error was 0.26 eV (30%) in HSE06-D3(BJ), 0.28 eV (33%) in rev-vdW-DF2, 0.48 eV (56%) in RPBE. Of 5 differences over 0.3 eV between those cases, r²SCAN+rVV10 had the right sign in 3, and was off by 0.45 eV (55%) on average. One reference was measured in supercritical CO₂, and one is our slope through two measured rates. No barrier of a metal precursor, or on a nitride, was checked. As a rough test of energies, one molecule's ligand exchanges in r²SCAN+rVV10 released this share of a whole cycle's measured heat, which includes the film's condensation: 72% for Al₂O₃. RPBE has no dispersion term, so can put a state that dispersion binds, as it does a large adsorbed molecule, far too high. The methods' agreement is therefore also counted without it. A value “on a cluster” is a hybrid's on the slab, corrected to the named method on a cluster that is cut from it, and so isn't independent of that hybrid's."], "members": [{"member": "SiH₂(NEt₂)₂", "r²SCAN+rVV10": 0.52, "CCSD(T) on a cluster": 0.6, "HSE06-D3(BJ)": 0.44, "rev-vdW-DF2": 0.58, "RPBE": 2.04, "ωB97M-V": 0.65}, {"member": "SiMe₃(NEt₂)", "note": "Its own record lists a doubt.", "r²SCAN+rVV10": 1.17, "CCSD(T) on a cluster": 1.17, "HSE06-D3(BJ)": 1.12, "rev-vdW-DF2": 1.22, "RPBE": 2.79, "ωB97M-V": 1.17}], "agreement": {"margin": 0.03, "all methods but CCSD(T) on a cluster and RPBE": {"on_each_member's_sign": {"agree": 2, "disagree": 0}, "on_each_pair's_order": {"agree": 1, "disagree": 0}}, "all methods": {"on_each_member's_sign": {"agree": 2, "disagree": 0}, "on_each_pair's_order": {"agree": 1, "disagree": 0}}, "HSE06-D3(BJ) against r²SCAN+rVV10": {"on_each_member's_sign": {"agree": 2, "disagree": 0}, "on_each_pair's_order": {"agree": 1, "disagree": 0}, "mean_difference": -0.065, "mean_absolute_difference_as_percent_of_the_mean_size": 7.7, "mean_absolute_difference_in_changes_between_members_as_percent_of_their_mean_size": 4.6}, "rev-vdW-DF2 against r²SCAN+rVV10": {"on_each_member's_sign": {"agree": 2, "disagree": 0}, "on_each_pair's_order": {"agree": 1, "disagree": 0}, "mean_difference": 0.055, "mean_absolute_difference_as_percent_of_the_mean_size": 6.5, "mean_absolute_difference_in_changes_between_members_as_percent_of_their_mean_size": 1.5}, "ωB97M-V against r²SCAN+rVV10": {"on_each_member's_sign": {"agree": 2, "disagree": 0}, "on_each_pair's_order": {"agree": 1, "disagree": 0}, "mean_difference": 0.065, "mean_absolute_difference_as_percent_of_the_mean_size": 7.7, "mean_absolute_difference_in_changes_between_members_as_percent_of_their_mean_size": 20.0}, "CCSD(T) on a cluster against r²SCAN+rVV10": {"on_each_member's_sign": {"agree": 2, "disagree": 0}, "on_each_pair's_order": {"agree": 1, "disagree": 0}, "mean_difference": 0.04, "mean_absolute_difference_as_percent_of_the_mean_size": 4.7, "mean_absolute_difference_in_changes_between_members_as_percent_of_their_mean_size": 12.3}, "RPBE against r²SCAN+rVV10": {"on_each_member's_sign": {"agree": 2, "disagree": 0}, "on_each_pair's_order": {"agree": 1, "disagree": 0}, "mean_difference": 1.57, "mean_absolute_difference_as_percent_of_the_mean_size": 185.8, "mean_absolute_difference_in_changes_between_members_as_percent_of_their_mean_size": 15.4}}}, {"quantity": "the adsorption energy, in eV", "methods_and_checks": ["Plane-wave PAW DFT on slabs in the DFT code, with no zero-point terms. A learned potential proposed the structures, r²SCAN+rVV10 converged them, and any other method is a single point on those. This sort of step missed our check against measurements. Against 4 measured apparent activation energies, of silanes with silica's OH and of water with Al–CH₃, with zero-point terms added, r²SCAN+rVV10 was off by 0.27 eV on average (31% of their mean size), and too low in 2. On the same structures the error was 0.26 eV (30%) in HSE06-D3(BJ), 0.28 eV (33%) in rev-vdW-DF2, 0.48 eV (56%) in RPBE. Of 5 differences over 0.3 eV between those cases, r²SCAN+rVV10 had the right sign in 3, and was off by 0.45 eV (55%) on average. One reference was measured in supercritical CO₂, and one is our slope through two measured rates. No barrier of a metal precursor, or on a nitride, was checked. As a rough test of energies, one molecule's ligand exchanges in r²SCAN+rVV10 released this share of a whole cycle's measured heat, which includes the film's condensation: 72% for Al₂O₃. RPBE has no dispersion term, so can put a state that dispersion binds, as it does a large adsorbed molecule, far too high. The methods' agreement is therefore also counted without it. A value “on a cluster” is a hybrid's on the slab, corrected to the named method on a cluster that is cut from it, and so isn't independent of that hybrid's."], "members": [{"member": "SiH₂(NEt₂)₂", "r²SCAN+rVV10": -0.74, "CCSD(T) on a cluster": -0.8, "HSE06-D3(BJ)": -0.78, "rev-vdW-DF2": -0.62, "RPBE": 0.48, "ωB97M-V": -0.8}, {"member": "SiMe₃(NEt₂)", "note": "Its own record lists a doubt.", "r²SCAN+rVV10": -0.63, "CCSD(T) on a cluster": -0.68, "HSE06-D3(BJ)": -0.69, "rev-vdW-DF2": -0.54, "RPBE": 0.37, "ωB97M-V": -0.68}], "agreement": {"margin": 0.03, "all methods but CCSD(T) on a cluster and RPBE": {"on_each_member's_sign": {"agree": 2, "disagree": 0}, "on_each_pair's_order": {"agree": 1, "disagree": 0}}, "all methods": {"on_each_member's_sign": {"agree": 0, "disagree": 2}, "on_each_pair's_order": {"agree": 0, "disagree": 1}}, "HSE06-D3(BJ) against r²SCAN+rVV10": {"on_each_member's_sign": {"agree": 2, "disagree": 0}, "on_each_pair's_order": {"agree": 1, "disagree": 0}, "mean_difference": -0.05, "mean_absolute_difference_as_percent_of_the_mean_size": 7.3, "mean_absolute_difference_in_changes_between_members_as_percent_of_their_mean_size": 18.2}, "rev-vdW-DF2 against r²SCAN+rVV10": {"on_each_member's_sign": {"agree": 2, "disagree": 0}, "on_each_pair's_order": {"agree": 1, "disagree": 0}, "mean_difference": 0.105, "mean_absolute_difference_as_percent_of_the_mean_size": 15.3, "mean_absolute_difference_in_changes_between_members_as_percent_of_their_mean_size": 27.3}, "ωB97M-V against r²SCAN+rVV10": {"on_each_member's_sign": {"agree": 2, "disagree": 0}, "on_each_pair's_order": {"agree": 1, "disagree": 0}, "mean_difference": -0.055, "mean_absolute_difference_as_percent_of_the_mean_size": 8.0, "mean_absolute_difference_in_changes_between_members_as_percent_of_their_mean_size": 9.1}, "CCSD(T) on a cluster against r²SCAN+rVV10": {"on_each_member's_sign": {"agree": 2, "disagree": 0}, "on_each_pair's_order": {"agree": 1, "disagree": 0}, "mean_difference": -0.055, "mean_absolute_difference_as_percent_of_the_mean_size": 8.0, "mean_absolute_difference_in_changes_between_members_as_percent_of_their_mean_size": 9.1}, "RPBE against r²SCAN+rVV10": {"on_each_member's_sign": {"agree": 0, "disagree": 2}, "on_each_pair's_order": {"agree": 0, "disagree": 1}, "mean_difference": 1.11, "mean_absolute_difference_as_percent_of_the_mean_size": 162.0, "mean_absolute_difference_in_changes_between_members_as_percent_of_their_mean_size": 200.0}}}, {"quantity": "the reaction energy, in eV", "methods_and_checks": ["Plane-wave PAW DFT on slabs in the DFT code, with no zero-point terms. A learned potential proposed the structures, r²SCAN+rVV10 converged them, and any other method is a single point on those. This sort of step missed our check against measurements. Against 4 measured apparent activation energies, of silanes with silica's OH and of water with Al–CH₃, with zero-point terms added, r²SCAN+rVV10 was off by 0.27 eV on average (31% of their mean size), and too low in 2. On the same structures the error was 0.26 eV (30%) in HSE06-D3(BJ), 0.28 eV (33%) in rev-vdW-DF2, 0.48 eV (56%) in RPBE. Of 5 differences over 0.3 eV between those cases, r²SCAN+rVV10 had the right sign in 3, and was off by 0.45 eV (55%) on average. One reference was measured in supercritical CO₂, and one is our slope through two measured rates. No barrier of a metal precursor, or on a nitride, was checked. As a rough test of energies, one molecule's ligand exchanges in r²SCAN+rVV10 released this share of a whole cycle's measured heat, which includes the film's condensation: 72% for Al₂O₃. RPBE has no dispersion term, so can put a state that dispersion binds, as it does a large adsorbed molecule, far too high. The methods' agreement is therefore also counted without it. A value “on a cluster” is a hybrid's on the slab, corrected to the named method on a cluster that is cut from it, and so isn't independent of that hybrid's."], "members": [{"member": "SiH₂(NEt₂)₂", "r²SCAN+rVV10": -0.53, "HSE06-D3(BJ)": -0.62, "rev-vdW-DF2": -0.43, "RPBE": 0.02, "ωB97M-V": -0.56}, {"member": "SiMe₃(NEt₂)", "note": "Its own record lists a doubt.", "r²SCAN+rVV10": -0.43, "CCSD(T) on a cluster": -0.45, "HSE06-D3(BJ)": -0.57, "rev-vdW-DF2": -0.37, "RPBE": 0.0, "ωB97M-V": -0.44}], "agreement": {"margin": 0.03, "all methods but RPBE and CCSD(T) on a cluster": {"on_each_member's_sign": {"agree": 2, "disagree": 0}, "on_each_pair's_order": {"agree": 1, "disagree": 0}}, "all methods": {"on_each_member's_sign": {"agree": 0, "disagree": 0, "too_close_to_tell": 2}, "on_each_pair's_order": {"agree": 0, "disagree": 0, "too_close_to_tell": 1}}, "HSE06-D3(BJ) against r²SCAN+rVV10": {"on_each_member's_sign": {"agree": 2, "disagree": 0}, "on_each_pair's_order": {"agree": 1, "disagree": 0}, "mean_difference": -0.115, "mean_absolute_difference_as_percent_of_the_mean_size": 24.0, "mean_absolute_difference_in_changes_between_members_as_percent_of_their_mean_size": 50.0}, "rev-vdW-DF2 against r²SCAN+rVV10": {"on_each_member's_sign": {"agree": 2, "disagree": 0}, "on_each_pair's_order": {"agree": 1, "disagree": 0}, "mean_difference": 0.08, "mean_absolute_difference_as_percent_of_the_mean_size": 16.7, "mean_absolute_difference_in_changes_between_members_as_percent_of_their_mean_size": 40.0}, "ωB97M-V against r²SCAN+rVV10": {"on_each_member's_sign": {"agree": 2, "disagree": 0}, "on_each_pair's_order": {"agree": 1, "disagree": 0}, "mean_difference": -0.02, "mean_absolute_difference_as_percent_of_the_mean_size": 4.2, "mean_absolute_difference_in_changes_between_members_as_percent_of_their_mean_size": 20.0}, "RPBE against r²SCAN+rVV10": {"on_each_member's_sign": {"agree": 0, "disagree": 0, "too_close_to_tell": 2}, "on_each_pair's_order": {"agree": 0, "disagree": 0, "too_close_to_tell": 1}, "mean_difference": 0.49, "mean_absolute_difference_as_percent_of_the_mean_size": 102.1, "mean_absolute_difference_in_changes_between_members_as_percent_of_their_mean_size": 120.0}}}]}